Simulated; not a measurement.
{"formula": "Mg6PdAu", "space_group": "I4/mmm", "property": "Bader charges", "method": {"name": "r²SCAN, with Bader's analysis of the density", "program": "our DFT code", "known_error": "In our tests on over 100 crystals, our DFT code's and VASP's mean charges of an element differed by 0.01 e in the median, and by about 0.3 e at most, in perchlorates, where our DFT code's match a calculation with all the electrons."}, "notes": ["Sites are numbered by element in the order of the structure's list, and are given only where an element's atoms differ by 0.05 e or more.", "A Bader charge is not an oxidation state: in a salt it's usually smaller, and in an alloy it also counts how the atoms share the space.", "Our own script averages the atoms' charges, and gives any maximum of the density on a bond between two like atoms of a non-metal or metalloid to those atoms.", "Electrons between the atoms, as in an electride, count as an atom's unless the density has a maximum there.", "The values leave out spin–orbit coupling."], "values": {"mean_charges_e": {"Mg": 0.89, "Pd": -2.64, "Au": -2.68}, "charges_of_unlike_sites_e": {"Mg1": -0.21, "Mg2": 1.43}, "mean_basin_volumes_Å3": {"Mg": 13.1, "Pd": 37.2, "Au": 38.2}}, "structure": {"cell": {"a": 4.707, "c": 13.873}, "sites": [["Mg", "4e", 0, 0, 0.2474], ["Mg", "8g", 0, 0.5, 0.1067], ["Pd", "2a", 0, 0, 0], ["Au", "2b", 0, 0, 0.5]], "relaxed_in": "r²SCAN", "starting_structure": "a calculated one from the Alexandria database"}, "ground_state": {"method": "r²SCAN", "program": "our DFT code", "energy_above_hull_meV_per_atom": 70, "magnetic_order": "none"}, "run_times": {"this_property": ["Our DFT code, r²SCAN single point with Bader charges (8 atoms, 576 k-points): 22 s on 4 vCPUs (AMD EPYC)."]}}